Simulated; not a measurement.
{"formula": "NaEuP4O12", "space_group": "P2_1/c", "property": "effective masses", "method": {"name": "r²SCAN without spin–orbit coupling or phonons, as the bare bands' conductivity masses, averaged over each edge's carriers at 300 K", "program": "The DFT code and BoltzTraP2 26.3.1"}, "notes": ["A carrier's mass is the harmonic mean over directions.", "The distance to the next band is the least at one k-point, among the states within 0.1 eV of the edge.", "A density-of-states mass is that of one band with both spins which would hold as many carriers.", "Spin–orbit coupling on its heavy atoms can change the masses markedly.", "The moments are held in their order, which a real crystal may have lost at 300 K. Another order, even of nearly the same energy, can halve or double a heavy mass.", "Values are capped at 50 mₑ. A heavier mass is only rough, and the interpolation's noise can make it far too light.", "The remaining notes are on the crystal's structure and ground state.", "r²SCAN puts Eu's filled 4f levels too high, which narrows the gap of a compound of divalent Eu or closes it, and its volume can be 5% too small. It also binds trivalent Eu too weakly, by about 0.6 eV for each Eu atom beyond its usual error, in our test against measurement.", "Beside the open 4f shell of trivalent Ce, Eu or Yb, the gap in r²SCAN usually opens at the 4f levels, and was 4 to 8 times too narrow in our tests on five oxides.", "r²SCAN can choose the wrong magnetic order, or give one to a crystal that really has none."], "caution": "Some of these results are doubtful; see the notes after them.", "values": {"electron_mass_mₑ": "over 50", "electron_masses_by_direction_mₑ": {"at 27° from the normal to the bc plane": 40, "at 7° from [10−1]": "over 50", "along b": "over 50"}, "electron_density_of_states_mass_mₑ": 14, "effective_density_of_conduction_states_at_300_K_per_cm3": 1.3e+21, "conduction_bottom_at": "Γ", "distance_to_the_next_conduction_band_of_its_spin_eV": 0.0, "distance_to_the_conduction_bottom_of_the_other_spin_eV": 3.82, "hole_mass_mₑ": "over 50", "hole_masses_by_direction_mₑ": {"along b": 38, "at 23° from [101]": 38, "at 11° from [10−1]": "over 50"}, "hole_density_of_states_mass_mₑ": 17, "effective_density_of_valence_states_at_300_K_per_cm3": 1.8e+21, "valence_top_at": "Γ", "distance_to_the_next_valence_band_of_its_spin_eV": 0.0, "distance_to_the_valence_top_of_the_other_spin_eV": 0.07}, "structure": {"cell": {"a": 7.198, "b": 13.083, "c": 12.135, "beta": 125.73}, "sites": [["Na", "4e", 0.0628, 0.2216, 0.0633], ["Eu", "4e", 0.463, 0.2185, 0.9767], ["P", "4e", 0.0077, 0.6016, 0.2569], ["P", "4e", 0.1129, 0.6148, 0.7365], ["P", "4e", 0.3447, 0.6285, 0.1962], ["P", "4e", 0.4312, 0.09, 0.6993], ["O", "4e", 0.0728, 0.5131, 0.7907], ["O", "4e", 0.0974, 0.6258, 0.167], ["O", "4e", 0.095, 0.1468, 0.8976], ["O", "4e", 0.1928, 0.6082, 0.4056], ["O", "4e", 0.2002, 0.1659, 0.2946], ["O", "4e", 0.2152, 0.6893, 0.85], ["O", "4e", 0.2962, 0.5801, 0.7095], ["O", "4e", 0.3271, 0.7118, 0.1066], ["O", "4e", 0.3455, 0.162, 0.5837], ["O", "4e", 0.3521, 0.5221, 0.134], ["O", "4e", 0.3633, 0.1094, 0.7922], ["O", "4e", 0.4732, 0.1323, 0.1553]], "relaxed_in": "r²SCAN", "starting_structure": "a calculated one from the Materials Project"}, "ground_state": {"method": "r²SCAN", "program": "dft", "energy_above_hull_meV_per_atom": 0, "magnetic_order": "ferromagnetic", "kind_of_order_is_decided_in_this_method": false}, "notes_on_the_results": {"notes": ["Electrons, whose edge lies at Γ: 39.9 mₑ at 27° from the normal to the bc plane, 51 at 7° from [10−1] and 370 along b, with a harmonic mean of 64. Their density-of-states mass, that of one band with both spins which would hold as many carriers as all their valleys do, is 14.2 mₑ. Two bands of one spin meet at the edge, to within 5 meV. The other spin's edge lies about 3.82 eV higher.", "Holes, whose edge lies at Γ: 38.1 mₑ along b, 38.4 at 23° from [101] and 160 at 11° from [10−1], with a harmonic mean of 51. Their density-of-states mass, that of one band with both spins which would hold as many carriers as all their valleys do, is 17.1 mₑ. At the edge's own wavevector, the next band of its spin lies 0.01 eV lower. Among the states within 0.1 eV of the edge, that vertical distance falls to zero. The other spin's edge lies about 0.07 eV lower.", "The gap of these bands, 0.84 eV, is well under HSE06's, 3.60, so their edges may be other states than the real ones, or have other shapes.", "A check of the slopes at some points suggests that the interpolation makes the electrons about 10% too heavy.", "The remaining notes are on the crystal's structure and ground state.", "Its Eu has a moment of about 6 μB, which marks it as trivalent, or nearly so. The real trivalent ion has no moment in its ground state, since its orbital moment, which is left out here, cancels its spin. r²SCAN also puts its one empty majority-spin 4f level at or just above the Fermi level, which closes any real gap or makes it far too narrow.", "The magnetic order is undecided, since the lowest states are too close to rank with confidence."], "on_the_method": {"known_error": "We have no test on magnets or on bands as narrow as its electrons' and holes', whose masses depend strongly on the functional, and whose real carriers often hop as small polarons."}}, "run_times": {"this_property": ["r²SCAN single point with band energies, 8 runs (72 atoms, 54 k-points, spin-polarised): from 60 s (bands at 1 k-point) to 6.0 min (bands at 160 k-points) on 16 vCPUs (AMD EPYC), summing to 32 min.", "BoltzTraP2, band interpolation and Boltzmann transport (72 atoms, 40 bands, 155 irreducible k-points): 8 s on 4 vCPUs (AMD EPYC).", "Together these used 8.6 vCPU-hours."]}}